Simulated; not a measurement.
{"material": "amorphous Nd₀.₇Al₀.₃O₁.₅ on 4H-SiC", "family": "amorphous insulators on GaN and silicon carbide", "design": {"channel": "4H-SiC", "host": "Nd", "guest": "Al", "share": 0.3, "nitrogen": 0}, "what": "one cell of amorphous Nd₀.₇Al₀.₃O₁.₅", "formula": "Al12Nd28O60", "method": "Quenched from the melt with the learned potential PET-MAD, which also gave the vibrations, and relaxed with its cell in r²SCAN (our DFT code). The gap with vibrations is from one snapshot, so its difference from the gap at rest is noisy. A gap is at Γ. It passes over one filled level for every 20 anions, and up to as many empty ones that are spread over fewer than ten atoms. The optical permittivity is from r²SCAN in VASP.", "check_against_measurements": {"summary": "Barriers for holes were compared with 18 photoemission values from three groups, mostly of simple oxides on GaN. A change of insulator within one group's values was 0.63 eV off, against 1.03 eV for predicting no change, but among the metal oxides alone it was hardly better than predicting no change. Barriers for electrons failed the same check (1.6 eV off, no better than no change), and oxynitrides, the interface's own dipole and the other properties are unchecked.", "properties": {"barrier for holes": {"bar": "missed, with an error in a change of 0.63 eV, where 0.5 was allowed and predicting no change gives 1.03", "least_change_taken_as_resolved": "0.65 eV"}}, "failed": {"barrier for electrons": "an error in a change of 1.63 eV, against a bar of 0.50 and 1.60 for predicting no change"}}, "known_limit": "Against 12 measured cases on GaN and SiC, ten of this method's conduction edges were within about 0.8 eV, as often high as low. MgO's was about 3 eV too low, and that of an oxide of Al and Ti 1.5 eV too high. So a change in the barrier for electrons between insulators was no better than predicting none. Where our DFT code holds a lanthanide's 4f shell in the core, it uses pslibrary's PAW files with an added f projector. That projector was set by agreement with VASP, so a repeat in VASP isn't wholly independent.", "caveats": ["The learned potential treated Nd as La. DFT has Nd with its 4f shell in the core, so the edges leave out any 4f levels.", "By our own rule, a cell is partly crystallised if its cations' strongest Bragg peak is over half a perfect crystal's. Glassy ones have 0.15 to 0.4 of it, and some lie between.", "The hybrid's gaps of these glasses can miss those of real films by about 2 eV either way. Silica's is 9.9 eV against a measured 8.9 (Afanas'ev and Stesmans, 2000), and MgO's barriers on GaN are 2.3 eV for holes and 0.1 for electrons, against a measured 1.2 and 2.8 (Supardan and colleagues, 2019)."], "quench_ps": 14.4, "partly_crystallised": false, "density_g_cm3": 5.831, "optical_permittivity_zz": 3.739, "gap_ev": {"r2scan": 3.997, "hse06": 4.949, "dielectric_dependent_pbe0": 5.838, "dielectric_dependent_pbe0_with_vibrations": 5.592}, "cations": {"Al": {"anions_around": 4.083, "median_bond_angstrom": 1.775}, "Nd": {"anions_around": 6.643, "median_bond_angstrom": 2.433}}, "largest_force_left_ev_angstrom": 0.037, "structure_from_learned_potential": {"lattice_angstrom": [[11.66, 0.0, 0.0], [0.0, 11.66, 0.0], [0.0, 0.0, 11.66]], "sites_fractional": [["Al", 0.4276, 0.0287, 0.8728], ["Al", 0.3451, 0.6754, 0.2488], ["Al", 0.819, 0.8265, 0.7719], ["Nd", 0.0138, 0.3759, 0.7451], ["Nd", 0.5651, 0.1641, 0.0521], ["O", 0.2242, 0.6625, 0.1584], ["O", 0.9257, 0.1849, 0.782], ["Nd", 0.7038, 0.4233, 0.8218], ["O", 0.0671, 0.1545, 0.398], ["O", 0.5412, 0.925, 0.3994], ["O", 0.6164, 0.6985, 0.4892], ["O", 0.0629, 0.0519, 0.1458], ["O", 0.3883, 0.6397, 0.782], ["Al", 0.4386, 0.9279, 0.2851], ["O", 0.1772, 0.7172, 0.8367], ["O", 0.3381, 0.9463, 0.576], ["O", 0.8712, 0.8694, 0.2119], ["O", 0.3035, 0.2871, 0.6347], ["Nd", 0.5588, 0.7935, 0.8123], ["O", 0.0848, 0.9326, 0.8809], ["Nd", 0.0078, 0.1042, 0.9481], ["O", 0.1369, 0.075, 0.6417], ["Al", 0.5875, 0.5984, 0.0919], ["O", 0.723, 0.7364, 0.6955], ["Nd", 0.7883, 0.3447, 0.4871], ["O", 0.4724, 0.1341, 0.5219], ["Nd", 0.2778, 0.4594, 0.5276], ["Nd", 0.4331, 0.7739, 0.5115], ["O", 0.8882, 0.2914, 0.2955], ["O", 0.3698, 0.8931, 0.8441], ["O", 0.6909, 0.2657, 0.9375], ["O", 0.7, 0.508, 0.0084], ["O", 0.825, 0.046, 0.9822], ["Nd", 0.1924, 0.903, 0.7055], ["O", 0.9057, 0.4792, 0.8694], ["Nd", 0.8569, 0.661, 0.2777], ["Nd", 0.7337, 0.1105, 0.8097], ["Nd", 0.357, 0.4084, 0.1992], ["O", 0.1185, 0.3027, 0.9073], ["O", 0.1937, 0.4856, 0.7334], ["Nd", 0.3019, 0.2964, 0.834], ["O", 0.7371, 0.8179, 0.9043], ["O", 0.032, 0.7297, 0.029], ["O", 0.3217, 0.4837, 0.9729], ["O", 0.8406, 0.7341, 0.4839], ["Nd", 0.2651, 0.1009, 0.145], ["Nd", 0.7118, 0.9202, 0.5071], ["Nd", 0.9575, 0.1107, 0.5871], ["O", 0.9735, 0.3142, 0.5574], ["O", 0.4658, 0.4903, 0.5557], ["Nd", 0.9002, 0.0906, 0.2846], ["O", 0.0965, 0.537, 0.4646], ["O", 0.2644, 0.905, 0.105], ["Al", 0.054, 0.7865, 0.8925], ["O", 0.4451, 0.1117, 0.7478], ["O", 0.9189, 0.9582, 0.4522], ["O", 0.5698, 0.9969, 0.9177], ["O", 0.5637, 0.4715, 0.1826], ["O", 0.5943, 0.327, 0.4263], ["Nd", 0.3272, 0.7519, 0.0015], ["Nd", 0.1065, 0.4936, 0.0306], ["Nd", 0.0647, 0.3565, 0.3501], ["O", 0.3602, 0.1298, 0.9625], ["O", 0.7033, 0.2721, 0.682], ["O", 0.3628, 0.5632, 0.3466], ["O", 0.5562, 0.9143, 0.6453], ["Al", 0.7387, 0.6538, 0.5703], ["Nd", 0.8451, 0.6397, 0.9762], ["Nd", 0.5128, 0.3068, 0.619], ["Nd", 0.5652, 0.1453, 0.3438], ["O", 0.0569, 0.7889, 0.5897], ["O", 0.4331, 0.2331, 0.1814], ["O", 0.1614, 0.376, 0.1644], ["O", 0.9362, 0.7479, 0.8133], ["O", 0.4592, 0.6772, 0.1503], ["O", 0.2669, 0.3204, 0.3793], ["O", 0.3441, 0.0443, 0.3148], ["O", 0.7656, 0.5004, 0.3376], ["O", 0.7041, 0.6965, 0.1367], ["Nd", 0.0902, 0.8441, 0.185], ["Al", 0.12, 0.6791, 0.5003], ["Al", 0.4574, 0.0262, 0.6236], ["Nd", 0.714, 0.9063, 0.0907], ["O", 0.7046, 0.1714, 0.1917], ["O", 0.5265, 0.9787, 0.1713], ["O", 0.5275, 0.6324, 0.9481], ["O", 0.358, 0.8036, 0.3263], ["O", 0.4889, 0.4072, 0.8165], ["O", 0.2499, 0.6789, 0.5889], ["Al", 0.9642, 0.8222, 0.4778], ["Al", 0.2449, 0.6252, 0.7374], ["O", 0.7485, 0.1117, 0.4446], ["Al", 0.4339, 0.5315, 0.8806], ["Nd", 0.7616, 0.3814, 0.161], ["Nd", 0.5673, 0.5236, 0.388], ["Nd", 0.2551, 0.1386, 0.4815], ["O", 0.8221, 0.9561, 0.695], ["O", 0.9257, 0.5273, 0.1388], ["O", 0.7471, 0.5088, 0.6015], ["O", 0.0558, 0.7533, 0.3749]]}, "structure_after_r2scan": {"lattice_angstrom": [[11.744, -0.109, 0.195], [-0.109, 11.231, 0.163], [0.195, 0.163, 11.498]], "sites_fractional": [["Al", 0.4247, 0.0327, 0.8771], ["Al", 0.3457, 0.6787, 0.2517], ["Al", 0.8202, 0.823, 0.7691], ["Nd", 0.0123, 0.3739, 0.7396], ["Nd", 0.5606, 0.1681, 0.0518], ["O", 0.2255, 0.6571, 0.1637], ["O", 0.9307, 0.1828, 0.7799], ["Nd", 0.7019, 0.4223, 0.8121], ["O", 0.0729, 0.1499, 0.3991], ["O", 0.5421, 0.9287, 0.399], ["O", 0.622, 0.7038, 0.4849], ["O", 0.0653, 0.051, 0.1469], ["O", 0.3878, 0.6458, 0.7776], ["Al", 0.4393, 0.9282, 0.2868], ["O", 0.1737, 0.7086, 0.8472], ["O", 0.3415, 0.9417, 0.5803], ["O", 0.8532, 0.8792, 0.2293], ["O", 0.3054, 0.287, 0.6322], ["Nd", 0.5639, 0.8041, 0.8168], ["O", 0.0968, 0.9372, 0.8835], ["Nd", 0.0121, 0.1038, 0.9497], ["O", 0.1395, 0.0716, 0.6419], ["Al", 0.5875, 0.6014, 0.0874], ["O", 0.7238, 0.7253, 0.7007], ["Nd", 0.7832, 0.3334, 0.4805], ["O", 0.4689, 0.1402, 0.5207], ["Nd", 0.2822, 0.4614, 0.5262], ["Nd", 0.4379, 0.7687, 0.5204], ["O", 0.891, 0.2953, 0.295], ["O", 0.3717, 0.891, 0.8484], ["O", 0.6925, 0.2633, 0.9338], ["O", 0.6913, 0.5111, 0.9973], ["O", 0.8319, 0.0448, 0.9914], ["Nd", 0.1945, 0.8954, 0.7043], ["O", 0.8934, 0.4789, 0.8482], ["Nd", 0.859, 0.6663, 0.2695], ["Nd", 0.7429, 0.1091, 0.8151], ["Nd", 0.3547, 0.4128, 0.2009], ["O", 0.112, 0.3011, 0.9108], ["O", 0.1957, 0.4767, 0.736], ["Nd", 0.2992, 0.2955, 0.8298], ["O", 0.7381, 0.8202, 0.9051], ["O", 0.019, 0.737, 0.0409], ["O", 0.3172, 0.4872, 0.973], ["O", 0.8425, 0.7265, 0.4818], ["Nd", 0.2633, 0.1098, 0.1529], ["Nd", 0.713, 0.9172, 0.5009], ["Nd", 0.9649, 0.1051, 0.5873], ["O", 0.9668, 0.3125, 0.5538], ["O", 0.4645, 0.5064, 0.5578], ["Nd", 0.9025, 0.0892, 0.2846], ["O", 0.1026, 0.5323, 0.4687], ["O", 0.2734, 0.9061, 0.1118], ["Al", 0.0539, 0.7889, 0.9004], ["O", 0.4368, 0.1173, 0.7473], ["O", 0.9165, 0.9608, 0.4516], ["O", 0.5689, 0.0031, 0.9146], ["O", 0.561, 0.4729, 0.1837], ["O", 0.5923, 0.3315, 0.4253], ["Nd", 0.3289, 0.7462, 0.0003], ["Nd", 0.1087, 0.4768, 0.0318], ["Nd", 0.0671, 0.3511, 0.3566], ["O", 0.3582, 0.1372, 0.9674], ["O", 0.6966, 0.2593, 0.6784], ["O", 0.3684, 0.5581, 0.3458], ["O", 0.5579, 0.9137, 0.643], ["Al", 0.7343, 0.6473, 0.5697], ["Nd", 0.8456, 0.6333, 0.9702], ["Nd", 0.5142, 0.3117, 0.6174], ["Nd", 0.5632, 0.1463, 0.3415], ["O", 0.0584, 0.7931, 0.5854], ["O", 0.4331, 0.2374, 0.1844], ["O", 0.165, 0.3537, 0.1649], ["O", 0.941, 0.7542, 0.8151], ["O", 0.4606, 0.6875, 0.1492], ["O", 0.2681, 0.3233, 0.381], ["O", 0.3458, 0.0464, 0.3182], ["O", 0.7639, 0.5028, 0.3365], ["O", 0.7092, 0.6936, 0.1355], ["Nd", 0.0992, 0.8446, 0.1834], ["Al", 0.1229, 0.6806, 0.4987], ["Al", 0.458, 0.027, 0.6252], ["Nd", 0.714, 0.9067, 0.095], ["O", 0.6993, 0.1845, 0.1878], ["O", 0.533, 0.9833, 0.171], ["O", 0.5201, 0.6389, 0.9466], ["O", 0.3575, 0.8012, 0.3391], ["O", 0.4851, 0.4036, 0.8152], ["O", 0.248, 0.6813, 0.5913], ["Al", 0.9634, 0.8208, 0.475], ["Al", 0.2452, 0.622, 0.7419], ["O", 0.7448, 0.1148, 0.437], ["Al", 0.4336, 0.533, 0.8768], ["Nd", 0.7576, 0.3847, 0.1638], ["Nd", 0.5694, 0.5282, 0.3838], ["Nd", 0.2616, 0.1386, 0.4847], ["O", 0.8193, 0.9565, 0.6869], ["O", 0.9245, 0.52, 0.1261], ["O", 0.73, 0.4958, 0.5995], ["O", 0.0561, 0.7532, 0.3695]]}, "run_times": ["r²SCAN and HSE06 on the channel's crystal in our DFT code (8 atoms): 8 s on 16 vCPUs (Intel Xeon).", "melt, quench and vibrations of the glass with PET-MAD, 6 runs (100 atoms): 1,075 to 3,062 s each on 4 vCPUs (AMD EPYC, Intel Xeon).", "r²SCAN relaxation of the glass in our DFT code, 6 runs (100 atoms): 158 to 390 s each on 16 vCPUs (AMD EPYC, Intel Xeon).", "levels of the glass in our DFT code, once with HSE06 and twice with dielectric-dependent PBE0, 6 runs (100 atoms): 225 to 413 s each on 16 vCPUs (AMD EPYC, Intel Xeon).", "melt and quench of the insulator on the channel with PET-MAD, 10 runs (280 atoms): 734 to 1,767 s each on 16 vCPUs (AMD EPYC, Intel Xeon).", "r²SCAN relaxation of the stack in our DFT code, 10 runs (376 atoms): 254 to 969 s each on 16 vCPUs (AMD EPYC, Intel Xeon)."]}